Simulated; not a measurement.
{"formula": "LiSr3TaO6", "space_group": "R-3c", "property": "refractive index and optical absorption", "method": {"name": "r²SCAN by independent particles, moved to HSE06's gap, without excitons, local fields, phonons or spin–orbit coupling", "program": "dft", "known_error": "In our tests on 54 crystals with direct gaps over 1.2 eV, it missed the refractive index measured below the gap by 3% on average, while Abbe numbers were about a quarter too high, and absorption near the edge was often only half the measured."}, "notes": ["The onsets share the error of HSE06's gap. In our tests on 35 oxides of early transition metals to which it gave over 4 eV, HSE06's gap was always wider than the measured one, mostly an edge of absorption, by 1.0 eV on average.", "Coordinates of k are in the reciprocal axes of the conventional cell.", "The remaining notes are on the crystal's structure and ground state.", "In a wide-gap oxide of Ti, V, Nb, Ta, Mo or W, the gap in r²SCAN is typically 0 to 15% below the measured edge of absorption, by our tests."], "values": {"refractive_index_at_long_wavelengths": 1.89, "electronic_permittivity": 3.59, "refractive_index_at_589_nm": 1.93, "birefringence_at_long_wavelengths": 0.004, "birefringence_at_589_nm": 0.005, "abbe_number": 38, "onset_of_direct_absorption_at_1_per_μm_eV": 5.62, "onset_above_band_gap_eV": 0.22, "onset_of_direct_absorption_at_10_per_μm_eV": 5.88, "direct_absorption_at_589_nm_per_μm": 0, "efficiency_of_an_ideal_solar_cell_0.5_μm_thick_by_direct_absorption_percent": 0.0}, "structure": {"cell": {"a": 9.81, "c": 11.176}, "sites": [["Li", "6a", 0, 0, 0.25], ["Sr", "18e", 0.3521, 0, 0.25], ["Ta", "6b", 0, 0, 0], ["O", "36f", 0.0246, 0.1761, 0.3957]], "relaxed_in": "r²SCAN", "starting_structure": "a calculated one from the Materials Project"}, "ground_state": {"method": "r²SCAN", "program": "dft", "energy_above_hull_meV_per_atom": 0, "magnetic_order": "none"}, "notes_on_the_results": {"notes": ["Every transition is moved up by 1.05 eV, which makes the least direct gap 5.40 eV, as in HSE06. That is also its band gap.", "The transition across r²SCAN's least direct gap, at the zone-boundary point k = (0.5, 0.5, 0), is forbidden or nearly so: its Kane energy 2|p|²/m is under 0.01 eV. The first transition at that point whose mean Kane energy is 1 eV or more lies 1.10 eV higher.", "Up to 12 eV, the mean ε₂, smoothed, has peaks of 4.9 at 6.6 eV, 4.9 at 7.5 eV, 3.7 at 9.4 eV and 4.6 at 11.2 eV."]}, "run_times": {"this_property": ["HSE06 single point with band energies (22 atoms, 3×3×3 k-mesh, bands at 3 k-points): 26 s on 16 vCPUs (AMD EPYC).", "r²SCAN single point with independent-particle optics, 2 runs (22 atoms, 54 k-points): 26 s (1 k-point for the optics, 79 empty bands) and 14 min (107 empty bands) on 4 vCPUs (AMD EPYC).", "Together these used 64 vCPU-minutes."]}}